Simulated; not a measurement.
{"formula": "CuAs2O4", "space_group": "P4_2/mbc", "property": "relaxed structure and ground state", "method": {"name": "LAK", "program": "VASP 6.6.1", "in_general": "The crystal is relaxed with density functional theory in VASP, a plane-wave PAW code, using LAK, a meta-GGA functional, with spin. DFT starts from a learned potential's guess (PET-MAD or PET-OMat) where that lies near the starting structure, and from the starting structure too where the guess goes far. A few collinear magnetic orders are tried wherever a moment survives, and the relaxation keeps the starting symmetry unless such an order lowers it. All this is at 0 K, for perfectly ordered crystals, without zero-point energy, spin–orbit coupling, a Hubbard U or long-range dispersion forces. VASP gives the energies, forces and stresses, and our own optimiser moves the atoms and the cell, with the stress corrected for the finite cutoff."}, "structure": {"cell": {"a": 8.756, "c": 5.614}, "sites": [["Cu", "4d", 0, 0.5, 0.25], ["As", "8h", 0.159, 0.203, 0], ["O", "8g", 0.2056, 0.7056, 0.25], ["O", "8h", 0.12, 0.4019, 0]], "relaxed_in": "LAK", "starting_structure": "a measured one from the Crystallography Open Database", "before_relaxation": {"space_group": "P4_2/mbc", "cell": {"a": 8.592, "c": 5.573}, "sites": [["Cu", "4d", 0, 0.5, 0.25], ["As", "8h", 0.1613, 0.2008, 0], ["O", "8g", 0.2034, 0.7034, 0.25], ["O", "8h", 0.1246, 0.4029, 0]]}}, "values": {"volume_Å3_per_atom": 15.37, "density_g_per_cm3": 4.28, "formation_energy_eV_per_atom": -1.22, "band_gap_eV": 1.88, "least_direct_gap_eV": 2.0, "magnetic_order": "ferromagnetic", "net_spin_moment_μB_per_formula_unit": 1.0, "largest_atomic_spin_moment_μB": 0.73}, "measured": ["Measured at an unlisted temperature: a = 8.592 Å and c = 5.573 Å (Pertlik, Mineralogy and Petrology, 1975; COD 9009582). The relaxed volume is 4.6% larger. In the measured cell, the relaxed fractional coordinates put every atom within 0.04 Å of its measured place."], "notes_on_the_results": {"notes": ["Relaxed CuAs₂O₄: space group P4_2/mbc, 28 atoms in the primitive cell, 15.37 Å³ per atom, 4.28 g/cm³", "Neighbours: Cu has 6 O (4 at 1.95 and 2 at 2.55 Å). As has 3 O (1 at 1.77 and 2 at 1.84 Å) [AsO₃ trigonal pyramid]. O1 has 2 As at 1.84 Å (127° apart) and 1 Cu at 2.55 Å. O2 has 1 As at 1.77 Å and 2 Cu at 1.95 Å. The shortest Cu–Cu distance is 2.81 Å.", "The strongest bonds, judged by their lengths, form chains, and the shortest contact between those is Cu–O at 2.55 Å.", "Formation energy: −1.220 eV per atom, from fcc Cu (space group Fm-3m), grey As (space group R-3m) and O₂ molecules.", "Magnetism: undecided, since the lowest states are too close to rank with confidence. The results here are for one of them, which is ferromagnetic, with a net moment of 1.00 μB per formula unit (μ₀M = 0.108 T). The moments within atomic spheres, whose radii are about 0.4 of each atom's shortest bond and so grow with it, are Cu 0.73, O2 0.13 μB.", "This is the lowest state found from 11 collinear starts. On the structure relaxed from parallel spins, rougher runs with fewer k-points give the states these energies in meV per Cu, by the share of Cu–Cu pairs that are opposed: parallel, 0; none at 2.80 Å and half at 6.19 Å, +0.2; half at 2.80 Å and all at 6.19 Å, +0.3; half at 2.80 Å and none at 6.19 Å, +0.3; all at 2.80 Å and all at 6.19 Å, +10.1. In the rougher runs, an opposed order at +0.3 meV per Cu has a gap in LAK that is 0.13 eV wider than parallel spins'. The list leaves out further states, from +1.5 up.", "Band gap (LAK): 1.88 eV, indirect, from M to A. Both edges belong to the minority spin. The least direct gap within one spin is 2.00 eV, at M."]}, "run_times": {"this_calculation": ["VASP, LAK single point, 8 runs (28 atoms, light settings): from 6.1 min (12 k-points) to 13 min (16 k-points, spin-polarised) on 4 vCPUs (AMD EPYC), summing to 83 min.", "VASP, LAK single point, 6 runs (56 atoms, spin-polarised): from 9.6 min (6 k-points, light settings) to 91 min (36 k-points) on 16 vCPUs, summing to 2.5 h.", "The learned potential PET-OMat, finite-difference Hessian to precondition DFT's relaxation, 5 runs: from 7 s (28 atoms) to 10 s (56 atoms) on 4 vCPUs (AMD EPYC), summing to 41 s.", "VASP, LAK relaxation, 3 runs (28 atoms, spin-polarised): from 20 min (16 k-points, 6 steps) to 27 min (72 k-points, 3 steps) on 16 vCPUs, summing to 69 min.", "VASP, LAK relaxation, 3 runs (spin-polarised): from 21 min (28 atoms, 72 k-points, 3 steps) to 2.1 h (56 atoms, 36 k-points, 4 steps) on 32 vCPUs (AMD EPYC), summing to 4.5 h.", "VASP, LAK single point with band energies (28 atoms, 72 k-points, bands at 32 k-points, spin-polarised): 35 min on 16 vCPUs (AMD EPYC).", "Together these used 218 vCPU-hours."]}}